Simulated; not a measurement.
{"material": "amorphous GaLaO₃ on GaN", "family": "amorphous insulators on GaN and silicon carbide", "design": {"channel": "GaN", "host": "Ga", "guest": "La", "share": 0.5, "nitrogen": 0}, "what": "one periodic stack of amorphous GaLaO₃ and GaN(0001), with two interfaces", "formula": "Ga142La22H18N120O75", "method": "Quenched from the melt with the learned potential PET-MAD, and partly relaxed in r²SCAN with the channel's inner planes held. The barriers use this stack's line-up, HSE06 edges for the channel, and dielectric-dependent PBE0 edges for the vibrating glass. The channel is two mirrored halves, whose backs are capped with hydrogen and face each other across a gap.", "check_against_measurements": {"summary": "Barriers for holes were compared with 18 photoemission values from three groups, mostly of simple oxides on GaN. A change of insulator within one group's values was 0.63 eV off, against 1.03 eV for predicting no change, but among the metal oxides alone it was hardly better than predicting no change. Barriers for electrons failed the same check (1.6 eV off, no better than no change), and oxynitrides, the interface's own dipole and the other properties are unchecked.", "properties": {"barrier for holes": {"bar": "missed, with an error in a change of 0.63 eV, where 0.5 was allowed and predicting no change gives 1.03", "least_change_taken_as_resolved": "0.65 eV"}}, "failed": {"barrier for electrons": "an error in a change of 1.63 eV, against a bar of 0.50 and 1.60 for predicting no change"}}, "known_limit": "Against 12 measured cases on GaN and SiC, ten of this method's conduction edges were within about 0.8 eV, as often high as low. MgO's was about 3 eV too low, and that of an oxide of Al and Ti 1.5 eV too high. So a change in the barrier for electrons between insulators was no better than predicting none.", "caveats": ["By our own rule, a cell is partly crystallised if its cations' strongest Bragg peak is over half a perfect crystal's. Glassy ones have 0.15 to 0.4 of it, and some lie between.", "The hybrid's gaps of these glasses can miss those of real films by about 2 eV either way. Silica's is 9.9 eV against a measured 8.9 (Afanas'ev and Stesmans, 2000), and MgO's barriers on GaN are 2.3 eV for holes and 0.1 for electrons, against a measured 1.2 and 2.8 (Supardan and colleagues, 2019)."], "against_photoemission": "This very pair wasn't compared. In the check's Ga₂O₃ on GaN, the insulator's conduction edge over the channel's valence edge is 0.38 eV below one group's measured value, and the barrier for holes is within 0.1 eV of one group's measured value. In the check's La₂O₃ on GaN, the barrier for holes is 0.97 eV below one group's measured value. This design may miss by another amount.", "quench_ps": 13.8, "partly_crystallised": false, "strongest_bragg_peak_of_the_cations": 0.189, "barriers_ev": {"electrons": 0.851, "holes": 1.271}, "r2scan_gap_at_one_k_point_ev": 2.417, "largest_force_left_ev_angstrom": 0.101, "structure_from_learned_potential": {"lattice_angstrom": [[9.567, 5.524, 0.0], [-9.567, 5.524, 0.0], [0.0, 0.0, 46.636]], "sites_fractional": [["Ga", 0.0003, 0.5032, 0.6011], ["Ga", 0.1623, 0.8353, 0.6004], ["Ga", 0.997, 0.9993, 0.6014], ["Ga", 0.1639, 0.3336, 0.6025], ["Ga", 0.3313, 0.669, 0.5988], ["Ga", 0.3342, 0.1695, 0.604], ["Ga", 0.4976, 0.5015, 0.6024], ["Ga", 0.6637, 0.8351, 0.6014], ["Ga", 0.4986, 0.0017, 0.6019], ["Ga", 0.6713, 0.3353, 0.602], ["Ga", 0.8303, 0.6649, 0.5995], ["Ga", 0.8308, 0.1649, 0.5991], ["N", 0.1641, 0.6691, 0.5869], ["N", 0.3324, 0.003, 0.5887], ["N", 0.1659, 0.1674, 0.5893], ["N", 0.3299, 0.4991, 0.5881], ["N", 0.5, 0.8367, 0.5874], ["N", 0.5007, 0.335, 0.589], ["N", 0.6629, 0.6673, 0.588], ["N", 0.8319, 0.9986, 0.5871], ["N", 0.6635, 0.1654, 0.5876], ["N", 0.8345, 0.5013, 0.5871], ["N", 0.9971, 0.8342, 0.5871], ["N", 0.9993, 0.335, 0.5877], ["Ga", 0.1658, 0.6668, 0.5454], ["Ga", 0.3336, 0.001, 0.5464], ["Ga", 0.167, 0.1668, 0.5466], ["Ga", 0.333, 0.4993, 0.546], ["Ga", 0.5007, 0.8345, 0.5456], ["Ga", 0.4999, 0.3333, 0.5468], ["Ga", 0.6656, 0.6665, 0.546], ["Ga", 0.8333, 0.9993, 0.5455], ["Ga", 0.6657, 0.1665, 0.5458], ["Ga", 0.8334, 0.4997, 0.5455], ["Ga", 0.9998, 0.8336, 0.5455], ["Ga", 0.0006, 0.334, 0.5458], ["N", 0.0, 0.5, 0.5322], ["N", 0.1667, 0.8333, 0.5322], ["N", 0.0, 0.0, 0.5322], ["N", 0.1667, 0.3333, 0.5322], ["N", 0.3333, 0.6667, 0.5322], ["N", 0.3333, 0.1667, 0.5322], ["N", 0.5, 0.5, 0.5322], ["N", 0.6667, 0.8333, 0.5322], ["N", 0.5, 0.0, 0.5322], ["N", 0.6667, 0.3333, 0.5322], ["N", 0.8333, 0.6667, 0.5322], ["N", 0.8333, 0.1667, 0.5322], ["Ga", 0.0, 0.5, 0.4902], ["Ga", 0.1667, 0.8333, 0.4902], ["Ga", 0.0, 0.0, 0.4902], ["Ga", 0.1667, 0.3333, 0.4902], ["Ga", 0.3333, 0.6667, 0.4902], ["Ga", 0.3333, 0.1667, 0.4902], ["Ga", 0.5, 0.5, 0.4902], ["Ga", 0.6667, 0.8333, 0.4902], ["Ga", 0.5, 0.0, 0.4902], ["Ga", 0.6667, 0.3333, 0.4902], ["Ga", 0.8333, 0.6667, 0.4902], ["Ga", 0.8333, 0.1667, 0.4902], ["N", 0.1667, 0.6667, 0.4765], ["N", 0.3333, 1.0, 0.4765], ["N", 0.1667, 0.1667, 0.4765], ["N", 0.3333, 0.5, 0.4765], ["N", 0.5, 0.8333, 0.4765], ["N", 0.5, 0.3333, 0.4765], ["N", 0.6667, 0.6667, 0.4765], ["N", 0.8333, 1.0, 0.4765], ["N", 0.6667, 0.1667, 0.4765], ["N", 0.8333, 0.5, 0.4765], ["N", 0.0, 0.8333, 0.4765], ["N", 1.0, 0.3333, 0.4765], ["Ga", 0.1667, 0.6667, 0.4346], ["Ga", 0.3333, 1.0, 0.4346], ["Ga", 0.1667, 0.1667, 0.4346], ["Ga", 0.3333, 0.5, 0.4346], ["Ga", 0.5, 0.8333, 0.4346], ["Ga", 0.5, 0.3333, 0.4346], ["Ga", 0.6667, 0.6667, 0.4346], ["Ga", 0.8333, 1.0, 0.4346], ["Ga", 0.6667, 0.1667, 0.4346], ["Ga", 0.8333, 0.5, 0.4346], ["Ga", 0.0, 0.8333, 0.4346], ["Ga", 1.0, 0.3333, 0.4346], ["N", 0.0, 0.5, 0.4208], ["N", 0.1667, 0.8333, 0.4208], ["N", 0.0, 0.0, 0.4208], ["N", 0.1667, 0.3333, 0.4208], ["N", 0.3333, 0.6667, 0.4208], ["N", 0.3333, 0.1667, 0.4208], ["N", 0.5, 0.5, 0.4208], ["N", 0.6667, 0.8333, 0.4208], ["N", 0.5, 0.0, 0.4208], ["N", 0.6667, 0.3333, 0.4208], ["N", 0.8333, 0.6667, 0.4208], ["N", 0.8333, 0.1667, 0.4208], ["Ga", 0.0, 0.5, 0.3789], ["Ga", 0.1667, 0.8333, 0.3789], ["Ga", 0.0, 0.0, 0.3789], ["Ga", 0.1667, 0.3333, 0.3789], ["Ga", 0.3333, 0.6667, 0.3789], ["Ga", 0.3333, 0.1667, 0.3789], ["Ga", 0.5, 0.5, 0.3789], ["Ga", 0.6667, 0.8333, 0.3789], ["Ga", 0.5, 0.0, 0.3789], ["Ga", 0.6667, 0.3333, 0.3789], ["Ga", 0.8333, 0.6667, 0.3789], ["Ga", 0.8333, 0.1667, 0.3789], ["N", 0.1667, 0.6667, 0.3651], ["N", 0.3333, 1.0, 0.3651], ["N", 0.1667, 0.1667, 0.3651], ["N", 0.3333, 0.5, 0.3651], ["N", 0.5, 0.8333, 0.3651], ["N", 0.5, 0.3333, 0.3651], ["N", 0.6667, 0.6667, 0.3651], ["N", 0.8333, 1.0, 0.3651], ["N", 0.6667, 0.1667, 0.3651], ["N", 0.8333, 0.5, 0.3651], ["N", 0.0, 0.8333, 0.3651], ["N", 1.0, 0.3333, 0.3651], ["H", 0.3333, 1.0, 0.3433], ["H", 0.1667, 0.1667, 0.3433], ["H", 0.3333, 0.5, 0.3433], ["H", 0.5, 0.8333, 0.3433], ["H", 0.6667, 0.6667, 0.3433], ["H", 0.6667, 0.1667, 0.3433], ["H", 0.8333, 0.5, 0.3433], ["H", 0.0, 0.8333, 0.3433], ["H", 1.0, 0.3333, 0.3433], ["Ga", 0.0011, 0.5032, 0.9997], ["Ga", 0.1639, 0.8248, 0.003], ["Ga", 0.0158, 0.9966, 0.001], ["Ga", 0.1538, 0.3234, 0.9992], ["Ga", 0.331, 0.6581, 0.9965], ["Ga", 0.3363, 0.1754, 0.0013], ["Ga", 0.5012, 0.5001, 0.001], ["Ga", 0.6675, 0.8351, 0.9978], ["Ga", 0.4915, 0.996, 0.0019], ["Ga", 0.6728, 0.3317, 0.0012], ["Ga", 0.8344, 0.669, 0.001], ["Ga", 0.8281, 0.1634, 0.9992], ["N", 0.1709, 0.6607, 0.0146], ["N", 0.328, 0.0019, 0.0139], ["N", 0.1693, 0.1693, 0.015], ["N", 0.3282, 0.4911, 0.0124], ["N", 0.498, 0.8285, 0.0124], ["N", 0.5063, 0.3358, 0.0144], ["N", 0.6664, 0.6701, 0.0131], ["N", 0.8406, 0.9996, 0.0111], ["N", 0.6633, 0.1606, 0.0144], ["N", 0.8344, 0.5018, 0.0142], ["N", 0.0002, 0.8287, 0.016], ["N", 0.9921, 0.3313, 0.0131], ["Ga", 0.1677, 0.665, 0.0559], ["Ga", 0.3326, 0.0006, 0.056], ["Ga", 0.1672, 0.1676, 0.0563], ["Ga", 0.3322, 0.499, 0.0548], ["Ga", 0.4994, 0.8314, 0.0549], ["Ga", 0.5011, 0.3339, 0.0561], ["Ga", 0.6669, 0.6677, 0.0554], ["Ga", 0.8343, 0.9998, 0.0547], ["Ga", 0.6667, 0.1661, 0.0561], ["Ga", 0.8341, 0.5006, 0.0558], ["Ga", 0.9999, 0.8328, 0.0569], ["Ga", 0.9992, 0.3333, 0.0553], ["N", 0.0, 0.5, 0.0694], ["N", 0.1667, 0.8333, 0.0694], ["N", 0.0, 0.0, 0.0694], ["N", 0.1667, 0.3333, 0.0694], ["N", 0.3333, 0.6667, 0.0694], ["N", 0.3333, 0.1667, 0.0694], ["N", 0.5, 0.5, 0.0694], ["N", 0.6667, 0.8333, 0.0694], ["N", 0.5, 0.0, 0.0694], ["N", 0.6667, 0.3333, 0.0694], ["N", 0.8333, 0.6667, 0.0694], ["N", 0.8333, 0.1667, 0.0694], ["Ga", 0.0, 0.5, 0.1114], ["Ga", 0.1667, 0.8333, 0.1114], ["Ga", 0.0, 0.0, 0.1114], ["Ga", 0.1667, 0.3333, 0.1114], ["Ga", 0.3333, 0.6667, 0.1114], ["Ga", 0.3333, 0.1667, 0.1114], ["Ga", 0.5, 0.5, 0.1114], ["Ga", 0.6667, 0.8333, 0.1114], ["Ga", 0.5, 0.0, 0.1114], ["Ga", 0.6667, 0.3333, 0.1114], ["Ga", 0.8333, 0.6667, 0.1114], ["Ga", 0.8333, 0.1667, 0.1114], ["N", 0.1667, 0.6667, 0.1251], ["N", 0.3333, 1.0, 0.1251], ["N", 0.1667, 0.1667, 0.1251], ["N", 0.3333, 0.5, 0.1251], ["N", 0.5, 0.8333, 0.1251], ["N", 0.5, 0.3333, 0.1251], ["N", 0.6667, 0.6667, 0.1251], ["N", 0.8333, 1.0, 0.1251], ["N", 0.6667, 0.1667, 0.1251], ["N", 0.8333, 0.5, 0.1251], ["N", 0.0, 0.8333, 0.1251], ["N", 1.0, 0.3333, 0.1251], ["Ga", 0.1667, 0.6667, 0.1671], ["Ga", 0.3333, 1.0, 0.1671], ["Ga", 0.1667, 0.1667, 0.1671], ["Ga", 0.3333, 0.5, 0.1671], ["Ga", 0.5, 0.8333, 0.1671], ["Ga", 0.5, 0.3333, 0.1671], ["Ga", 0.6667, 0.6667, 0.1671], ["Ga", 0.8333, 1.0, 0.1671], ["Ga", 0.6667, 0.1667, 0.1671], ["Ga", 0.8333, 0.5, 0.1671], ["Ga", 0.0, 0.8333, 0.1671], ["Ga", 1.0, 0.3333, 0.1671], ["N", 0.0, 0.5, 0.1808], ["N", 0.1667, 0.8333, 0.1808], ["N", 0.0, 0.0, 0.1808], ["N", 0.1667, 0.3333, 0.1808], ["N", 0.3333, 0.6667, 0.1808], ["N", 0.3333, 0.1667, 0.1808], ["N", 0.5, 0.5, 0.1808], ["N", 0.6667, 0.8333, 0.1808], ["N", 0.5, 0.0, 0.1808], ["N", 0.6667, 0.3333, 0.1808], ["N", 0.8333, 0.6667, 0.1808], ["N", 0.8333, 0.1667, 0.1808], ["Ga", 0.0, 0.5, 0.2228], ["Ga", 0.1667, 0.8333, 0.2228], ["Ga", 0.0, 0.0, 0.2228], ["Ga", 0.1667, 0.3333, 0.2228], ["Ga", 0.3333, 0.6667, 0.2228], ["Ga", 0.3333, 0.1667, 0.2228], ["Ga", 0.5, 0.5, 0.2228], ["Ga", 0.6667, 0.8333, 0.2228], ["Ga", 0.5, 0.0, 0.2228], ["Ga", 0.6667, 0.3333, 0.2228], ["Ga", 0.8333, 0.6667, 0.2228], ["Ga", 0.8333, 0.1667, 0.2228], ["N", 0.1667, 0.6667, 0.2365], ["N", 0.3333, 1.0, 0.2365], ["N", 0.1667, 0.1667, 0.2365], ["N", 0.3333, 0.5, 0.2365], ["N", 0.5, 0.8333, 0.2365], ["N", 0.5, 0.3333, 0.2365], ["N", 0.6667, 0.6667, 0.2365], ["N", 0.8333, 1.0, 0.2365], ["N", 0.6667, 0.1667, 0.2365], ["N", 0.8333, 0.5, 0.2365], ["N", 0.0, 0.8333, 0.2365], ["N", 1.0, 0.3333, 0.2365], ["H", 0.3333, 1.0, 0.2584], ["H", 0.1667, 0.1667, 0.2584], ["H", 0.3333, 0.5, 0.2584], ["H", 0.5, 0.8333, 0.2584], ["H", 0.6667, 0.6667, 0.2584], ["H", 0.6667, 0.1667, 0.2584], ["H", 0.8333, 0.5, 0.2584], ["H", 0.0, 0.8333, 0.2584], ["H", 1.0, 0.3333, 0.2584], ["O", 0.4059, 0.2683, 0.7794], ["Ga", 0.9788, 0.329, 0.6536], ["O", 0.6753, 0.033, 0.8397], ["Ga", 0.7919, 0.3148, 0.7193], ["O", 0.2241, 0.5204, 0.8423], ["O", 0.4826, 0.501, 0.642], ["O", 0.8983, 0.7808, 0.826], ["O", 0.3682, 0.2321, 0.7154], ["O", 0.8499, 0.9856, 0.7955], ["O", 0.4669, 0.6205, 0.9009], ["O", 0.8591, 0.6716, 0.7584], ["O", 0.3291, 0.6221, 0.9579], ["O", 0.1865, 0.3437, 0.7016], ["O", 0.4236, 0.2652, 0.8482], ["Ga", 0.7015, 0.4479, 0.8873], ["O", 0.1576, 0.7947, 0.9646], ["O", 0.1126, 0.763, 0.9124], ["La", 0.5406, 0.3484, 0.6676], ["O", 0.8298, 0.6703, 0.6393], ["Ga", 0.2181, 0.2067, 0.7856], ["O", 0.521, 0.4966, 0.961], ["O", 0.6488, 0.3037, 0.7496], ["O", 0.8537, 0.8634, 0.9022], ["O", 0.5649, 0.5132, 0.8102], ["O", 0.6251, 0.7611, 0.8346], ["La", 0.4589, 0.0354, 0.8594], ["Ga", 0.9688, 0.5945, 0.7502], ["O", 0.6185, 0.1997, 0.6987], ["O", 0.5294, 0.7869, 0.6983], ["La", 0.2942, 0.9288, 0.7895], ["O", 0.335, 0.1791, 0.6439], ["O", 0.3943, 0.9869, 0.7372], ["Ga", 0.8706, 0.4412, 0.8375], ["La", 0.6782, 0.0343, 0.6738], ["O", 0.6632, 0.7465, 0.7456], ["O", 0.7202, 0.3963, 0.8126], ["La", 0.8869, 0.3503, 0.9249], ["O", 0.0253, 0.6113, 0.8465], ["O", 0.1162, 0.0091, 0.7866], ["Ga", 0.3128, 0.3616, 0.7304], ["O", 0.2835, 0.7122, 0.7993], ["O", 0.5127, 0.508, 0.7054], ["O", 0.676, 0.8605, 0.9564], ["O", 0.846, 0.2061, 0.7416], ["La", 0.9815, 0.658, 0.6729], ["O", 0.6939, 0.3419, 0.6405], ["La", 0.682, 0.6612, 0.9261], ["Ga", 0.4914, 0.1761, 0.7292], ["Ga", 0.7148, 0.6551, 0.8298], ["O", 0.9124, 0.287, 0.6907], ["O", 0.0075, 0.5003, 0.6416], ["Ga", 0.3192, 0.8348, 0.6536], ["O", 0.0788, 0.0011, 0.9633], ["O", 0.805, 0.7635, 0.6914], ["O", 0.7913, 0.142, 0.9585], ["O", 0.5564, 0.9713, 0.9082], ["O", 0.2598, 0.035, 0.8885], ["O", 0.1196, 0.4554, 0.9064], ["Ga", 0.8167, 0.8198, 0.6534], ["O", 0.3305, 0.6873, 0.638], ["La", 0.1475, 0.1058, 0.6761], ["O", 0.3695, 0.7927, 0.8665], ["La", 0.9327, 0.0456, 0.9379], ["La", 0.2652, 0.9936, 0.9389], ["O", 0.5407, 0.3757, 0.9097], ["La", 0.4525, 0.7628, 0.7494], ["La", 0.1544, 0.4614, 0.791], ["O", 0.3721, 0.5171, 0.7547], ["O", 0.0978, 0.9037, 0.7061], ["O", 0.6767, 0.8496, 0.6416], ["O", 0.0625, 0.0509, 0.8506], ["O", 0.8367, 0.1649, 0.6386], ["La", 0.3423, 0.544, 0.6706], ["Ga", 0.9827, 0.9674, 0.8156], ["O", 0.1012, 0.2787, 0.9606], ["La", 0.027, 0.81, 0.8712], ["Ga", 0.9876, 0.6696, 0.9438], ["Ga", 0.2476, 0.1616, 0.865], ["O", 0.7774, 0.3493, 0.872], ["O", 0.1607, 0.8314, 0.6403], ["Ga", 0.0025, 0.2314, 0.7203], ["O", 0.2517, 0.7613, 0.6896], ["O", 0.9603, 0.4543, 0.7712], ["Ga", 0.6171, 0.9915, 0.9455], ["O", 0.1463, 0.335, 0.643], ["O", 0.9472, 0.0554, 0.7064], ["La", 0.0412, 0.2885, 0.8617], ["O", 0.8527, 0.6993, 0.9619], ["O", 0.4877, 0.9868, 0.6429], ["O", 0.1566, 0.7375, 0.7487], ["O", 0.1425, 0.247, 0.7531], ["La", 0.2901, 0.6957, 0.9135], ["O", 0.2439, 0.306, 0.8839], ["O", 0.8388, 0.5562, 0.9144], ["La", 0.7472, 0.2119, 0.7879], ["Ga", 0.5392, 0.3431, 0.9483], ["La", 0.6167, 0.5121, 0.761], ["Ga", 0.6703, 0.9133, 0.8109], ["La", 0.6903, 0.9146, 0.8786], ["O", 0.1888, 0.291, 0.8159], ["Ga", 0.6306, 0.6998, 0.7064], ["O", 0.2319, 0.8858, 0.8366], ["O", 0.8828, 0.1451, 0.8982], ["O", 0.981, 0.976, 0.6415], ["La", 0.2909, 0.4079, 0.9325], ["La", 0.4197, 0.5073, 0.8556], ["O", 0.3608, 0.2153, 0.9609], ["Ga", 0.2279, 0.8612, 0.7186], ["O", 0.934, 0.3267, 0.8221], ["O", 0.8872, 0.5085, 0.7142], ["O", 0.6889, 0.5842, 0.8669], ["O", 0.6803, 0.3249, 0.9615], ["Ga", 0.5185, 0.3009, 0.8135], ["O", 0.4999, 0.1188, 0.8107], ["O", 0.4666, 0.985, 0.9625], ["Ga", 0.2273, 0.6957, 0.839], ["O", 0.576, 0.9325, 0.7808], ["O", 0.9911, 0.5146, 0.9601], ["La", 0.9189, 0.8987, 0.7434]]}, "structure_after_r2scan": {"lattice_angstrom": [[9.567, 5.524, 0.0], [-9.567, 5.524, 0.0], [0.0, 0.0, 46.636]], "sites_fractional": [["Ga", 0.0004, 0.5043, 0.6014], ["Ga", 0.1625, 0.8358, 0.6007], ["Ga", 0.9976, 0.0001, 0.6015], ["Ga", 0.1637, 0.3347, 0.603], ["Ga", 0.3314, 0.6695, 0.5992], ["Ga", 0.3339, 0.1701, 0.6043], ["Ga", 0.4976, 0.5018, 0.6024], ["Ga", 0.664, 0.8359, 0.6016], ["Ga", 0.4986, 0.0024, 0.6022], ["Ga", 0.6707, 0.3357, 0.602], ["Ga", 0.8307, 0.6654, 0.5999], ["Ga", 0.831, 0.1654, 0.5995], ["N", 0.1644, 0.6696, 0.587], ["N", 0.3326, 0.0037, 0.5887], ["N", 0.166, 0.1685, 0.5894], ["N", 0.3298, 0.5, 0.5882], ["N", 0.5001, 0.8372, 0.5875], ["N", 0.5003, 0.3353, 0.5889], ["N", 0.6635, 0.6682, 0.588], ["N", 0.8325, 0.9996, 0.5871], ["N", 0.6637, 0.1657, 0.5877], ["N", 0.8347, 0.502, 0.5871], ["N", 0.9975, 0.8348, 0.5871], ["N", 0.9992, 0.3359, 0.5879], ["Ga", 0.1658, 0.6669, 0.5456], ["Ga", 0.3337, 0.0012, 0.5466], ["Ga", 0.1671, 0.1671, 0.5469], ["Ga", 0.3328, 0.4993, 0.5462], ["Ga", 0.5008, 0.8346, 0.5458], ["Ga", 0.4998, 0.3333, 0.5469], ["Ga", 0.6658, 0.6667, 0.5461], ["Ga", 0.8334, 0.9996, 0.5457], ["Ga", 0.6657, 0.1664, 0.546], ["Ga", 0.8336, 0.5, 0.5457], ["Ga", 0.9998, 0.8337, 0.5457], ["Ga", 0.0006, 0.3342, 0.5461], ["N", 0.0, 0.5, 0.5322], ["N", 0.1667, 0.8333, 0.5322], ["N", 0.0, 0.0, 0.5322], ["N", 0.1667, 0.3333, 0.5322], ["N", 0.3333, 0.6667, 0.5322], ["N", 0.3333, 0.1667, 0.5322], ["N", 0.5, 0.5, 0.5322], ["N", 0.6667, 0.8333, 0.5322], ["N", 0.5, 0.0, 0.5322], ["N", 0.6667, 0.3333, 0.5322], ["N", 0.8333, 0.6667, 0.5322], ["N", 0.8333, 0.1667, 0.5322], ["Ga", 0.0, 0.5, 0.4902], ["Ga", 0.1667, 0.8333, 0.4902], ["Ga", 0.0, 0.0, 0.4902], ["Ga", 0.1667, 0.3333, 0.4902], ["Ga", 0.3333, 0.6667, 0.4902], ["Ga", 0.3333, 0.1667, 0.4902], ["Ga", 0.5, 0.5, 0.4902], ["Ga", 0.6667, 0.8333, 0.4902], ["Ga", 0.5, 0.0, 0.4902], ["Ga", 0.6667, 0.3333, 0.4902], ["Ga", 0.8333, 0.6667, 0.4902], ["Ga", 0.8333, 0.1667, 0.4902], ["N", 0.1667, 0.6667, 0.4765], ["N", 0.3333, 1.0, 0.4765], ["N", 0.1667, 0.1667, 0.4765], ["N", 0.3333, 0.5, 0.4765], ["N", 0.5, 0.8333, 0.4765], ["N", 0.5, 0.3333, 0.4765], ["N", 0.6667, 0.6667, 0.4765], ["N", 0.8333, 1.0, 0.4765], ["N", 0.6667, 0.1667, 0.4765], ["N", 0.8333, 0.5, 0.4765], ["N", 0.0, 0.8333, 0.4765], ["N", 1.0, 0.3333, 0.4765], ["Ga", 0.1667, 0.6667, 0.4346], ["Ga", 0.3333, 1.0, 0.4346], ["Ga", 0.1667, 0.1667, 0.4346], ["Ga", 0.3333, 0.5, 0.4346], ["Ga", 0.5, 0.8333, 0.4346], ["Ga", 0.5, 0.3333, 0.4346], ["Ga", 0.6667, 0.6667, 0.4346], ["Ga", 0.8333, 1.0, 0.4346], ["Ga", 0.6667, 0.1667, 0.4346], ["Ga", 0.8333, 0.5, 0.4346], ["Ga", 0.0, 0.8333, 0.4346], ["Ga", 1.0, 0.3333, 0.4346], ["N", 0.0, 0.5, 0.4208], ["N", 0.1667, 0.8333, 0.4208], ["N", 0.0, 0.0, 0.4208], ["N", 0.1667, 0.3333, 0.4208], ["N", 0.3333, 0.6667, 0.4208], ["N", 0.3333, 0.1667, 0.4208], ["N", 0.5, 0.5, 0.4208], ["N", 0.6667, 0.8333, 0.4208], ["N", 0.5, 0.0, 0.4208], ["N", 0.6667, 0.3333, 0.4208], ["N", 0.8333, 0.6667, 0.4208], ["N", 0.8333, 0.1667, 0.4208], ["Ga", 0.0, 0.5, 0.3789], ["Ga", 0.1667, 0.8333, 0.3789], ["Ga", 0.0, 0.0, 0.3789], ["Ga", 0.1667, 0.3333, 0.3789], ["Ga", 0.3333, 0.6667, 0.3789], ["Ga", 0.3333, 0.1667, 0.3789], ["Ga", 0.5, 0.5, 0.3789], ["Ga", 0.6667, 0.8333, 0.3789], ["Ga", 0.5, 0.0, 0.3789], ["Ga", 0.6667, 0.3333, 0.3789], ["Ga", 0.8333, 0.6667, 0.3789], ["Ga", 0.8333, 0.1667, 0.3789], ["N", 0.1667, 0.6667, 0.3651], ["N", 0.3333, 1.0, 0.3651], ["N", 0.1667, 0.1667, 0.3651], ["N", 0.3333, 0.5, 0.3651], ["N", 0.5, 0.8333, 0.3651], ["N", 0.5, 0.3333, 0.3651], ["N", 0.6667, 0.6667, 0.3651], ["N", 0.8333, 1.0, 0.3651], ["N", 0.6667, 0.1667, 0.3651], ["N", 0.8333, 0.5, 0.3651], ["N", 0.0, 0.8333, 0.3651], ["N", 1.0, 0.3333, 0.3651], ["H", 0.3333, 1.0, 0.3433], ["H", 0.1667, 0.1667, 0.3433], ["H", 0.3333, 0.5, 0.3433], ["H", 0.5, 0.8333, 0.3433], ["H", 0.6667, 0.6667, 0.3433], ["H", 0.6667, 0.1667, 0.3433], ["H", 0.8333, 0.5, 0.3433], ["H", 0.0, 0.8333, 0.3433], ["H", 1.0, 0.3333, 0.3433], ["Ga", 0.0022, 0.5031, 0.9997], ["Ga", 0.1653, 0.8252, 0.003], ["Ga", 0.0174, 0.9969, 0.0006], ["Ga", 0.1547, 0.3235, 0.9991], ["Ga", 0.332, 0.6585, 0.9961], ["Ga", 0.3376, 0.1752, 0.0011], ["Ga", 0.5024, 0.4998, 0.0007], ["Ga", 0.6687, 0.8351, 0.9978], ["Ga", 0.4931, 0.9967, 0.0018], ["Ga", 0.6745, 0.332, 0.0012], ["Ga", 0.8355, 0.6686, 0.0007], ["Ga", 0.8292, 0.1632, 0.9992], ["N", 0.1722, 0.6609, 0.0145], ["N", 0.3295, 0.0022, 0.0141], ["N", 0.1707, 0.1693, 0.0149], ["N", 0.3295, 0.4914, 0.0123], ["N", 0.4992, 0.8289, 0.0123], ["N", 0.5078, 0.3359, 0.0144], ["N", 0.6674, 0.67, 0.013], ["N", 0.8419, 0.9996, 0.0113], ["N", 0.6648, 0.1609, 0.0145], ["N", 0.8358, 0.5021, 0.0142], ["N", 0.0013, 0.8288, 0.0159], ["N", 0.9932, 0.3312, 0.0132], ["Ga", 0.1678, 0.665, 0.0557], ["Ga", 0.3327, 0.0008, 0.056], ["Ga", 0.1673, 0.1676, 0.0561], ["Ga", 0.3321, 0.4989, 0.0546], ["Ga", 0.4993, 0.8313, 0.0547], ["Ga", 0.5012, 0.3339, 0.0559], ["Ga", 0.667, 0.6677, 0.0553], ["Ga", 0.8346, 0.9999, 0.0545], ["Ga", 0.6668, 0.1661, 0.056], ["Ga", 0.8341, 0.5007, 0.0557], ["Ga", 0.9999, 0.8329, 0.0567], ["Ga", 0.999, 0.3333, 0.0552], ["N", 0.0, 0.5, 0.0694], ["N", 0.1667, 0.8333, 0.0694], ["N", 0.0, 0.0, 0.0694], ["N", 0.1667, 0.3333, 0.0694], ["N", 0.3333, 0.6667, 0.0694], ["N", 0.3333, 0.1667, 0.0694], ["N", 0.5, 0.5, 0.0694], ["N", 0.6667, 0.8333, 0.0694], ["N", 0.5, 0.0, 0.0694], ["N", 0.6667, 0.3333, 0.0694], ["N", 0.8333, 0.6667, 0.0694], ["N", 0.8333, 0.1667, 0.0694], ["Ga", 0.0, 0.5, 0.1114], ["Ga", 0.1667, 0.8333, 0.1114], ["Ga", 0.0, 0.0, 0.1114], ["Ga", 0.1667, 0.3333, 0.1114], ["Ga", 0.3333, 0.6667, 0.1114], ["Ga", 0.3333, 0.1667, 0.1114], ["Ga", 0.5, 0.5, 0.1114], ["Ga", 0.6667, 0.8333, 0.1114], ["Ga", 0.5, 0.0, 0.1114], ["Ga", 0.6667, 0.3333, 0.1114], ["Ga", 0.8333, 0.6667, 0.1114], ["Ga", 0.8333, 0.1667, 0.1114], ["N", 0.1667, 0.6667, 0.1251], ["N", 0.3333, 1.0, 0.1251], ["N", 0.1667, 0.1667, 0.1251], ["N", 0.3333, 0.5, 0.1251], ["N", 0.5, 0.8333, 0.1251], ["N", 0.5, 0.3333, 0.1251], ["N", 0.6667, 0.6667, 0.1251], ["N", 0.8333, 1.0, 0.1251], ["N", 0.6667, 0.1667, 0.1251], ["N", 0.8333, 0.5, 0.1251], ["N", 0.0, 0.8333, 0.1251], ["N", 1.0, 0.3333, 0.1251], ["Ga", 0.1667, 0.6667, 0.1671], ["Ga", 0.3333, 1.0, 0.1671], ["Ga", 0.1667, 0.1667, 0.1671], ["Ga", 0.3333, 0.5, 0.1671], ["Ga", 0.5, 0.8333, 0.1671], ["Ga", 0.5, 0.3333, 0.1671], ["Ga", 0.6667, 0.6667, 0.1671], ["Ga", 0.8333, 1.0, 0.1671], ["Ga", 0.6667, 0.1667, 0.1671], ["Ga", 0.8333, 0.5, 0.1671], ["Ga", 0.0, 0.8333, 0.1671], ["Ga", 1.0, 0.3333, 0.1671], ["N", 0.0, 0.5, 0.1808], ["N", 0.1667, 0.8333, 0.1808], ["N", 0.0, 0.0, 0.1808], ["N", 0.1667, 0.3333, 0.1808], ["N", 0.3333, 0.6667, 0.1808], ["N", 0.3333, 0.1667, 0.1808], ["N", 0.5, 0.5, 0.1808], ["N", 0.6667, 0.8333, 0.1808], ["N", 0.5, 0.0, 0.1808], ["N", 0.6667, 0.3333, 0.1808], ["N", 0.8333, 0.6667, 0.1808], ["N", 0.8333, 0.1667, 0.1808], ["Ga", 0.0, 0.5, 0.2228], ["Ga", 0.1667, 0.8333, 0.2228], ["Ga", 0.0, 0.0, 0.2228], ["Ga", 0.1667, 0.3333, 0.2228], ["Ga", 0.3333, 0.6667, 0.2228], ["Ga", 0.3333, 0.1667, 0.2228], ["Ga", 0.5, 0.5, 0.2228], ["Ga", 0.6667, 0.8333, 0.2228], ["Ga", 0.5, 0.0, 0.2228], ["Ga", 0.6667, 0.3333, 0.2228], ["Ga", 0.8333, 0.6667, 0.2228], ["Ga", 0.8333, 0.1667, 0.2228], ["N", 0.1667, 0.6667, 0.2365], ["N", 0.3333, 1.0, 0.2365], ["N", 0.1667, 0.1667, 0.2365], ["N", 0.3333, 0.5, 0.2365], ["N", 0.5, 0.8333, 0.2365], ["N", 0.5, 0.3333, 0.2365], ["N", 0.6667, 0.6667, 0.2365], ["N", 0.8333, 1.0, 0.2365], ["N", 0.6667, 0.1667, 0.2365], ["N", 0.8333, 0.5, 0.2365], ["N", 0.0, 0.8333, 0.2365], ["N", 1.0, 0.3333, 0.2365], ["H", 0.3333, 1.0, 0.2584], ["H", 0.1667, 0.1667, 0.2584], ["H", 0.3333, 0.5, 0.2584], ["H", 0.5, 0.8333, 0.2584], ["H", 0.6667, 0.6667, 0.2584], ["H", 0.6667, 0.1667, 0.2584], ["H", 0.8333, 0.5, 0.2584], ["H", 0.0, 0.8333, 0.2584], ["H", 1.0, 0.3333, 0.2584], ["O", 0.4091, 0.2686, 0.7789], ["Ga", 0.9786, 0.3324, 0.654], ["O", 0.6844, 0.0364, 0.8386], ["Ga", 0.7927, 0.3211, 0.7197], ["O", 0.2323, 0.5268, 0.8429], ["O", 0.4818, 0.5007, 0.6418], ["O", 0.9026, 0.7788, 0.8258], ["O", 0.3707, 0.2402, 0.7157], ["O", 0.8544, 0.9833, 0.795], ["O", 0.466, 0.6122, 0.9007], ["O", 0.8623, 0.677, 0.7587], ["O", 0.3313, 0.6238, 0.9575], ["O", 0.1874, 0.3497, 0.7025], ["O", 0.4262, 0.263, 0.8477], ["Ga", 0.708, 0.4484, 0.887], ["O", 0.1575, 0.7966, 0.9647], ["O", 0.118, 0.7621, 0.9124], ["La", 0.5403, 0.3502, 0.6682], ["O", 0.832, 0.6733, 0.6395], ["Ga", 0.2229, 0.2095, 0.7865], ["O", 0.5218, 0.4944, 0.9609], ["O", 0.6525, 0.3119, 0.75], ["O", 0.8527, 0.8617, 0.9018], ["O", 0.5702, 0.5115, 0.8097], ["O", 0.6291, 0.7599, 0.8341], ["La", 0.4662, 0.0418, 0.859], ["Ga", 0.973, 0.6005, 0.7511], ["O", 0.6187, 0.2033, 0.6994], ["O", 0.5351, 0.7964, 0.6982], ["La", 0.298, 0.9315, 0.7894], ["O", 0.3341, 0.1814, 0.6441], ["O", 0.3964, 0.9937, 0.7375], ["Ga", 0.8772, 0.4432, 0.8377], ["La", 0.6776, 0.0375, 0.6743], ["O", 0.6673, 0.7535, 0.7453], ["O", 0.7246, 0.395, 0.8138], ["La", 0.8891, 0.3489, 0.9253], ["O", 0.0319, 0.6133, 0.8469], ["O", 0.1215, 0.0117, 0.7868], ["Ga", 0.3096, 0.3618, 0.7316], ["O", 0.2894, 0.7141, 0.7989], ["O", 0.521, 0.5177, 0.7045], ["O", 0.6766, 0.8585, 0.9566], ["O", 0.8484, 0.2143, 0.7421], ["La", 0.9833, 0.6636, 0.6736], ["O", 0.69, 0.3432, 0.6404], ["La", 0.6834, 0.6591, 0.9256], ["Ga", 0.4928, 0.1834, 0.7302], ["Ga", 0.7192, 0.6539, 0.8296], ["O", 0.9123, 0.2908, 0.6909], ["O", 0.0052, 0.5029, 0.6418], ["Ga", 0.32, 0.8352, 0.654], ["O", 0.0787, 0.0013, 0.9629], ["O", 0.8114, 0.7721, 0.6915], ["O", 0.7922, 0.1408, 0.9588], ["O", 0.5605, 0.9706, 0.9083], ["O", 0.2648, 0.0341, 0.8883], ["O", 0.1212, 0.4535, 0.9064], ["Ga", 0.8194, 0.8236, 0.6535], ["O", 0.3302, 0.6871, 0.6384], ["La", 0.1474, 0.1109, 0.6766], ["O", 0.3816, 0.7994, 0.8661], ["La", 0.9313, 0.043, 0.9375], ["La", 0.2686, 0.9925, 0.9385], ["O", 0.5483, 0.3744, 0.9095], ["La", 0.4533, 0.7667, 0.7494], ["La", 0.158, 0.4646, 0.7917], ["O", 0.3755, 0.5217, 0.7543], ["O", 0.1019, 0.9104, 0.7059], ["O", 0.6783, 0.8513, 0.6416], ["O", 0.0648, 0.0487, 0.8506], ["O", 0.8373, 0.1675, 0.6389], ["La", 0.3467, 0.5469, 0.6712], ["Ga", 0.9861, 0.9654, 0.8156], ["O", 0.1034, 0.2792, 0.9607], ["La", 0.0296, 0.8075, 0.8713], ["Ga", 0.9908, 0.6693, 0.9436], ["Ga", 0.2502, 0.1591, 0.8645], ["O", 0.784, 0.3488, 0.8723], ["O", 0.1623, 0.832, 0.6404], ["Ga", 0.0023, 0.2374, 0.7206], ["O", 0.2551, 0.7656, 0.6902], ["O", 0.9664, 0.4623, 0.7723], ["Ga", 0.618, 0.9898, 0.9457], ["O", 0.1462, 0.3381, 0.6434], ["O", 0.9491, 0.0612, 0.7071], ["La", 0.0464, 0.292, 0.8624], ["O", 0.8532, 0.6957, 0.9617], ["O", 0.4881, 0.9875, 0.643], ["O", 0.1599, 0.7454, 0.7489], ["O", 0.1436, 0.2505, 0.7546], ["La", 0.2955, 0.6947, 0.9119], ["O", 0.2469, 0.3012, 0.8844], ["O", 0.8455, 0.56, 0.9136], ["La", 0.7509, 0.2137, 0.7885], ["Ga", 0.541, 0.3416, 0.9481], ["La", 0.6198, 0.5189, 0.7602], ["Ga", 0.6742, 0.912, 0.8102], ["La", 0.6931, 0.9162, 0.8777], ["O", 0.2019, 0.2981, 0.8172], ["Ga", 0.6366, 0.7093, 0.7061], ["O", 0.2387, 0.8871, 0.8365], ["O", 0.8865, 0.148, 0.8985], ["O", 0.9836, 0.9798, 0.6415], ["La", 0.2927, 0.4071, 0.9324], ["La", 0.4218, 0.5019, 0.8548], ["O", 0.3626, 0.2131, 0.9607], ["Ga", 0.2314, 0.8683, 0.7187], ["O", 0.941, 0.3292, 0.8224], ["O", 0.8921, 0.515, 0.7146], ["O", 0.6921, 0.5824, 0.8666], ["O", 0.683, 0.3257, 0.9615], ["Ga", 0.5233, 0.3034, 0.8129], ["O", 0.5046, 0.121, 0.8103], ["O", 0.4695, 0.9878, 0.9625], ["Ga", 0.2375, 0.7024, 0.8388], ["O", 0.5806, 0.9353, 0.7805], ["O", 0.9925, 0.5141, 0.9604], ["La", 0.9218, 0.9045, 0.7441]]}, "definitions": "The barrier for holes is the channel's valence edge less the insulator's, and that for electrons is the insulator's conduction edge less the channel's. By our own rule, the glass's valence edge passes over one filled level for every 20 anions, which in oxides usually puts it 0.2 to 0.7 eV under the highest, and with nitrogen can put it further. Its conduction edge passes over up to as many empty levels that are spread over fewer than ten atoms.", "run_times": ["r²SCAN and HSE06 on the channel's crystal (4 atoms): 11 s on 16 vCPUs (Intel Xeon).", "melt, quench and vibrations of the glass with PET-MAD, 6 runs (105 atoms): 1,977 to 2,139 s each on 4 vCPUs (AMD EPYC).", "r²SCAN relaxation of the glass in the DFT code, 6 runs (105 atoms): 121 to 1,697 s each on 16 vCPUs (AMD EPYC).", "levels of the glass in the DFT code, once with HSE06 and twice with dielectric-dependent PBE0, 6 runs (105 atoms): 342 to 593 s each on 16 vCPUs (AMD EPYC, Intel Xeon).", "melt and quench of the insulator on the channel with PET-MAD, 10 runs (287 atoms): 751 to 4,426 s each on 16 vCPUs (AMD EPYC, Intel Xeon).", "r²SCAN relaxation of the stack in the DFT code, 10 runs (377 atoms): 345 to 1,064 s each on 16 vCPUs (AMD EPYC, Intel Xeon)."]}